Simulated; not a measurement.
{"formula": "K5CuAs2", "space_group": "P6_3/mmc", "property": "lattice thermal conductivity", "of": {"temperature_K": 300}, "method": {"name": "the phonons' Boltzmann equation by relaxation times, with three-phonon and isotope scattering, and wave-like tunnelling between branches, on forces from r²SCAN+rVV10", "program": "The DFT code and phono3py 4.13, with our own scripts for the force constants", "known_error": "In our tests near 300 K, some in PBEsol, crystals that were too anharmonic for this method or had imaginary modes came out at 0.3 to 4 times the measured value."}, "notes": ["The crystal is taken as perfectly ordered, and any mixing of its elements on one kind of site, as in a solid solution, would usually lower the conductivity, and greatly if their masses differ widely.", "An element's sites are numbered in the order in which the structure lists them."], "caution": "Some of these results are doubtful; see the notes after them.", "values": {"conductivity_W_per_m_K": null}, "structure": {"cell": {"a": 5.686, "c": 18.625}, "sites": [["K", "2c", "1/3", "2/3", 0.25], ["K", "4e", 0, 0, 0.1472], ["K", "4f", "1/3", "2/3", 0.05], ["Cu", "2d", "1/3", "2/3", 0.75], ["As", "4f", "1/3", "2/3", 0.6266]], "relaxed_in": "r²SCAN+rVV10", "starting_structure": "a calculated one from the Materials Project"}, "ground_state": {"method": "r²SCAN+rVV10", "program": "dft", "energy_above_hull_meV_per_atom": 0, "magnetic_order": "none"}, "notes_on_the_results": {"notes": ["The conductivity isn't settled, since the fitted force constants give imaginary phonons, among them one of 7i cm⁻¹ at Γ, moving the atoms mostly perpendicular to c, with 51% of its kinetic energy on As and 49% on K (27% on K3 and 22% on K2), which may be the fit's error or a real instability.", "With the imaginary modes simply left out, phono3py gives 0.91 W/(m K) at 300 K, as a mean over directions, with principal values from 0.75 to 0.99. That is by relaxation times and tunnelling, and without four-phonon scattering. It may be far off, and counts as no value. In our test in DFT, five real crystals with modes of up to 110i cm⁻¹ came out at 0.3 to 1.9 times their measured conductivities.", "Its harmonic spectrum, by frozen waves, leaves it unsettled whether any mode is imaginary. The lowest came out at 7i cm⁻¹ at Γ.", "The remaining notes are on the crystal's structure and ground state.", "At its size, the gap in r²SCAN+rVV10 is typically 20 to 40% too narrow, by our tests, and can be under half the real one."]}, "run_times": {"this_property": ["Drawing of randomly displaced supercells: 2 s on 4 vCPUs (AMD EPYC).", "r²SCAN+rVV10 single point, 58 runs: from 11 s (64 atoms, 3 k-points) to 60 s (80 atoms, 8 k-points) on 16 vCPUs (AMD EPYC), summing to 24 min.", "r²SCAN DFPT permittivity and Born charges with their ground state (16 atoms, 98 k-points, further k-points of its own for the field's response): 96 s on 16 vCPUs (AMD EPYC).", "phono3py, harmonic phonons, after a fit of force constants to given forces (16 atoms, 507 q-points): 20 s on 16 vCPUs (AMD EPYC).", "phono3py, phonon Boltzmann transport by relaxation times with three-phonon scattering, after a fit of force constants to given forces (16 atoms, 507 q-points): 79 s on 16 vCPUs (AMD EPYC).", "Together these used 7.2 vCPU-hours."]}}